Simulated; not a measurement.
{"series": "Core levels after adsorption of the compounds MH3 on bare C54-TiSi₂(001)", "what_changes": "the central atom M", "about": "These values are gathered from the members' own records, and the series may have further members that aren't given here. A pair of members is compared in the methods that have both. The methods disagree on it if two put it in opposite orders, each by more than any stated margin, and it's otherwise too close to tell if one is within that margin. Signs are counted likewise. A percentage is null where the mean size is within the margin. Agreement between methods doesn't show that they're right.", "quantities": [{"quantity": "shift of the named atom's line from the free molecule's, in eV", "methods_and_checks": ["Plane-wave PAW DFT in VASP 6.6.1, as the difference of total energies with and without a core hole, corrected on a surface for the hole's periodic images. Each functional takes the same structure, which r²SCAN+rVV10 in our DFT code relaxed, mostly from a learned potential's proposal. Each element's binding energies are tied to one measured line, so the functionals' agreement on their size shows little, and it's their changes between members that test them. The runs have a frozen core, and on our test molecules r²SCAN's 2p shifts of Al, Si, P and S were on average 6 to 7% larger than all-electron PySCF's, by up to 0.6 eV, and some metals' were off by as large a share or more. A small shift whose initial- and final-state parts nearly cancel can be off by a larger one. A member with unlike atoms of an element gives the sort that its note names. Unless the quantity names an element, that atom can be of another element from one member to the next, as the one that binds comes first. Outside metals each face has its own zero, its vacuum level, so a change of binding energy between faces includes that of their potentials, and spectra wouldn't show it as it stands. Members can differ in their site and coverage, and their own records have the known errors."], "members": [{"member": "BH3", "note": "1s of B in BH3, bonded to 3 H, and to Si and 2 Ti of the surface; counted from free BH3's B bonded to 3 H; its sort is unchecked against measurements", "r²SCAN": -6.05, "RPBE": -6.15, "PBEsol": -6.01}, {"member": "PH3", "note": "2p3/2 of P in PH3, bonded to 3 H, and to Ti of the surface; counted from free PH3's P bonded to 3 H; its sort is unchecked against measurements", "r²SCAN": -2.16, "RPBE": -2.33, "PBEsol": -2.17}, {"member": "AsH3", "note": "3d5/2 of As in AsH3, bonded to 3 H, and to Ti of the surface; counted from free AsH3's As bonded to 3 H; its sort is unchecked against measurements", "r²SCAN": -2.17, "RPBE": -2.32, "PBEsol": -2.18}], "agreement": {"margin": 0.1, "all methods": {"on_each_member's_sign": {"agree": 3, "disagree": 0}, "on_each_pair's_order": {"agree": 2, "disagree": 0, "too_close_to_tell": 1}}, "RPBE against r²SCAN": {"on_each_member's_sign": {"agree": 3, "disagree": 0}, "on_each_pair's_order": {"agree": 2, "disagree": 0, "too_close_to_tell": 1}, "mean_difference": -0.14, "mean_absolute_difference_as_percent_of_the_mean_size": 4.0, "mean_absolute_difference_in_changes_between_members_as_percent_of_their_mean_size": 1.8}, "PBEsol against r²SCAN": {"on_each_member's_sign": {"agree": 3, "disagree": 0}, "on_each_pair's_order": {"agree": 2, "disagree": 0, "too_close_to_tell": 1}, "mean_difference": 0.00667, "mean_absolute_difference_as_percent_of_the_mean_size": 0.6, "mean_absolute_difference_in_changes_between_members_as_percent_of_their_mean_size": 1.3}}}, {"quantity": "shift from the substrate's own line, of a surface atom that the species has changed, in eV", "methods_and_checks": ["Plane-wave PAW DFT in VASP 6.6.1, as the difference of total energies with and without a core hole, corrected on a surface for the hole's periodic images. Each functional takes the same structure, which r²SCAN+rVV10 in our DFT code relaxed, mostly from a learned potential's proposal. Each element's binding energies are tied to one measured line, so the functionals' agreement on their size shows little, and it's their changes between members that test them. The runs have a frozen core, and on our test molecules r²SCAN's 2p shifts of Al, Si, P and S were on average 6 to 7% larger than all-electron PySCF's, by up to 0.6 eV, and some metals' were off by as large a share or more. A small shift whose initial- and final-state parts nearly cancel can be off by a larger one. A member with unlike atoms of an element gives the sort that its note names. Unless the quantity names an element, that atom can be of another element from one member to the next, as the one that binds comes first. Outside metals each face has its own zero, its vacuum level, so a change of binding energy between faces includes that of their potentials, and spectra wouldn't show it as it stands. Members can differ in their site and coverage, and their own records have the known errors."], "members": [{"member": "BH3", "note": "2p3/2 of surface Ti bonded to H and 8 Si, and to B of the species; its sort is unchecked against measurements", "r²SCAN": 0.62, "RPBE": 0.58, "PBEsol": 0.58}, {"member": "PH3", "note": "2p3/2 of surface Ti bonded to 8 Si, and to P of the species; its sort is unchecked against measurements", "r²SCAN": 0.35, "RPBE": 0.32, "PBEsol": 0.33}, {"member": "AsH3", "note": "2p3/2 of surface Ti bonded to 8 Si, and to As of the species; its sort is unchecked against measurements", "r²SCAN": 0.38, "RPBE": 0.35, "PBEsol": 0.35}], "agreement": {"margin": 0.1, "all methods": {"on_each_member's_sign": {"agree": 3, "disagree": 0}, "on_each_pair's_order": {"agree": 2, "disagree": 0, "too_close_to_tell": 1}}, "RPBE against r²SCAN": {"on_each_member's_sign": {"agree": 3, "disagree": 0}, "on_each_pair's_order": {"agree": 2, "disagree": 0, "too_close_to_tell": 1}, "mean_difference": -0.0333, "mean_absolute_difference_as_percent_of_the_mean_size": 7.4, "mean_absolute_difference_in_changes_between_members_as_percent_of_their_mean_size": 3.7}, "PBEsol against r²SCAN": {"on_each_member's_sign": {"agree": 3, "disagree": 0}, "on_each_pair's_order": {"agree": 2, "disagree": 0, "too_close_to_tell": 1}, "mean_difference": -0.03, "mean_absolute_difference_as_percent_of_the_mean_size": 6.7, "mean_absolute_difference_in_changes_between_members_as_percent_of_their_mean_size": 7.4}}}]}